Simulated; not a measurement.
{"formula": "Sr2Pt2Ga3Sn", "space_group": "Cm", "property": "orbital make-up of the electronic states", "method": {"name": "r²SCAN, with Löwdin's projections of the states", "program": "our DFT code", "known_error": "In our tests on 61 crystals, our DFT code and VASP agreed within 0.05 eV on a centre and 1 point on a share nine times in ten, but another choice of orbitals often changes a share by 10 to 60% of itself, and typically moves a centre by 0.1 eV, or by 0.3 for an early metal's d and 0.7 for a metal's p."}, "notes": ["Our DFT code projects the states on free atoms' orbitals, made orthogonal by Löwdin's method, and our own script averages over energy, so counts and shares are approximate.", "A shell's centre is the mean energy of the middle 80% of its filled states, over all its element's atoms, and its marks are the means around their 10% and 90% points. Its count includes its share of the bonds, so a formally empty shell has one too.", "Energies are from the Fermi level, and states are counted down to −12 eV, or −17 for Ga 4s, Ga 4p, Sn 5s and Sn 5p. A shell may have gaps between its marks, so its centre is a mean and needn't be a level. Weight in a distant band can pull a mark far out, and the centre too.", "Densities of states are of both spins, and are converged to about 5%, except beside narrow peaks and in dips. Those at the Fermi level are averaged over about 0.1 eV, so beside a steep edge they take in its tail.", "The rest of the states lies in shells that aren't named, such as most elements' outer s, or in no orbital, as between the atoms. Most metals' empty p shells aren't projected on, so their neighbours' counts and shares take in part of that weight.", "The empty d shell of Sr is projected on for the shares, and not for the counts.", "The d shell of Sr is wide enough to take in part of the neighbours' states, so its weight at the Fermi level can be too high.", "These states are calculated without spin–orbit coupling, which would split Pt 5d and Sn 5p."], "structure": {"cell": {"a": 11.476, "b": 4.277, "c": 7.318, "beta": 90.41}, "sites": [["Sr", "2a", 0, 0, 0], ["Sr", "2a", 0.1176, 0, 0.5182], ["Pt", "2a", 0.2706, 0, 0.0133], ["Pt", "2a", 0.8352, 0, 0.5271], ["Ga", "2a", 0.3873, 0, 0.7134], ["Ga", "2a", 0.72, 0, 0.8284], ["Ga", "2a", 0.724, 0, 0.2092], ["Sn", "2a", 0.4058, 0, 0.3207]], "relaxed_in": "r²SCAN", "starting_structure": "a calculated one from the Open Quantum Materials Database"}, "values": {"filled_shells": {"Pt 5d": {"electrons_per_atom": 9.1, "centre_eV": -3.62, "lower_mark_eV": -5.2, "upper_mark_eV": -2.1}, "Ga 4s": {"electrons_per_atom": 1.3, "centre_eV": -6.25, "lower_mark_eV": -9.1, "upper_mark_eV": -1.6}, "Ga 4p": {"electrons_per_atom": 2.4, "centre_eV": -2.88, "lower_mark_eV": -7.1, "upper_mark_eV": -0.4}, "Sn 5s": {"electrons_per_atom": 1.5, "centre_eV": -7.45, "lower_mark_eV": -9.8, "upper_mark_eV": -2.2}, "Sn 5p": {"electrons_per_atom": 2.9, "centre_eV": -2.96, "lower_mark_eV": -6.5, "upper_mark_eV": -0.5}}, "states_at_the_fermi_level_per_eV_per_atom": 0.41, "mean_states_per_eV_per_atom_in_ranges_from_the_fermi_level": {"−1.5 to 0 eV": 0.47, "−0.3 to 0 eV": 0.45, "0 to 0.3 eV": 0.36, "0 to 1.5 eV": 0.32}, "shares_at_the_fermi_level_percent": {"Ga 4p": 35, "Sr 4d": 24, "Pt 5d": 14, "Sn 5p": 13, "Ga 4s": 5, "Sn 5s": 1, "the rest": 7}, "states_at_the_fermi_level_per_eV_per_atom_of_its_element": {"Sr 4d": 0.4, "Pt 5d": 0.23, "Ga 4s": 0.059, "Ga 4p": 0.38, "Sn 5s": 0.041, "Sn 5p": 0.43}}, "ground_state": {"method": "r²SCAN", "program": "our DFT code", "energy_above_hull_meV_per_atom": 41, "magnetic_order": "none"}, "notes_on_the_results": {"notes": ["Within 1.5 eV of the Fermi level the density of states, per eV and atom and averaged over about 0.1 eV, is highest (0.59) at −1.15 eV. Within 1.5 eV of the Fermi level it is lowest (0.28) at +1.10 eV."]}, "run_times": {"this_property": ["Our DFT code, r²SCAN single point with density of states, 2 runs (8 atoms, 405 k-points, 2,304-point k-mesh for the density of states): 81 to 91 s each on 16 vCPUs (AMD EPYC).", "Of these, the runs added for the analysis of the shells (methods run: r²SCAN) used 22 vCPU-minutes.", "Of these, the runs added for the analysis of the Fermi level (methods run: r²SCAN) used 24 vCPU-minutes.", "A calculation may also rest on runs that weren't added for it."]}}